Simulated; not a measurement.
{"formula": "LaPdGa", "space_group": "Pnma", "property": "vacancy", "of": {"defect": "La vacancy", "charge": 0}, "method": {"name": "r²SCAN supercell, relaxed in a fixed cell", "program": "our DFT code", "known_error": "In 25 pure metals the vacancy's energy was 0.3 eV from the measured one on average and up to 1.1 eV off; no alloy or metallic compound was checked, and of magnetic compounds only two oxides, whose O vacancies were 0.3 and 0.9 eV too high."}, "notes": ["It is in a supercell of 48 atoms that repeats every 10.6 Å.", "In the compound the chemical potential of La is at most its element's, and wherever it is lower, the vacancy costs less by as much."], "caution": "The crystal's structure or ground state is in some doubt; see the notes after the results.", "structure": {"cell": {"a": 7.289, "b": 4.642, "c": 7.707}, "sites": [["La", "4c", 0.0319, 0.25, 0.192], ["Pd", "4c", 0.2903, 0.25, 0.9023], ["Ga", "4c", 0.1638, 0.25, 0.5772]], "relaxed_in": "r²SCAN", "starting_structure": "a calculated one from the Open Quantum Materials Database"}, "values": {"formation_energy_with_its_atom_put_in_its_element_eV": 2.64, "the_same_with_no_atom_moved_eV": 3.18, "element_as": "double hcp La (space group P6_3/mmc)", "change_of_net_moment_muB": 0.0}, "ground_state": {"method": "r²SCAN", "program": "our DFT code", "energy_above_hull_meV_per_atom": 0, "magnetic_order": "none"}, "notes_on_the_results": {"notes": ["Relaxing moves the nearest atoms: 5 Pd by 0.03 Å outwards on average; 6 Ga by between 0.39 Å inwards and 0.14 Å outwards. The distances that shorten by 0.4 Å or more, to under 3.6 Å, are 2 Ga–Ga from 3.54 to 3.13 Å.", "A learned potential (PET-OMat) gave DFT its first guess, and found no other low minimum by pushing the atoms around this vacancy. From the undistorted crystal, DFT reached the same energy.", "The remaining notes are on the crystal's structure and ground state.", "Only estimates put some other structures of this formula higher, so one may still be lower. They rest partly on a stored DFT result in ABINIT's r²SCAN, shifted by a fit to the scale of our DFT code's r²SCAN, and partly on a structure that a learned potential relaxed, and DFT didn't."]}, "run_times": {"this_property": ["The learned potential PET-OMat, relaxations of a supercell with a vacancy (47 atoms, 1 defect position): 38 s on 16 vCPUs (AMD EPYC).", "Our DFT code, r²SCAN relaxation in a fixed cell, 3 runs (16 k-points): from 61 s (47 atoms, 6 steps) to 92 s (47 atoms, 5 steps) on 16 vCPUs (Intel Xeon), summing to 3.9 min.", "Our DFT code, r²SCAN single point, 6 runs (47 atoms): from 38 s (16 k-points) to 6.0 min (128 k-points) on 16 vCPUs (Intel Xeon), summing to 13 min.", "Our DFT code, r²SCAN single point, 2 runs (12 atoms): 13 s (64 k-points) and 54 s (512 k-points) on 4 vCPUs (Intel Xeon 6975P-C).", "Together these used 4.7 vCPU-hours.", "Its runs, timed or not, include those on the perfect crystal, but not any shared ones behind its element's energy."]}}